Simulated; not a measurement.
{"formula": "Mn3Fe3(PO4)4", "space_group": "P2_1", "property": "orbital make-up of the electronic states", "method": {"name": "r²SCAN+U (U = 1.7 eV on Mn and 2.5 eV on Fe), with Löwdin's projections of the states", "program": "our DFT code", "known_error": "In our tests on eleven compounds of Cr to Ni, VASP's U, which acts on other orbitals than our DFT code's, gave the d states 1 to 9 points more of the valence edge, in one made the lowest empty state another band's, and moved the d states' centre up by up to 0.4 eV and the anion's p down by up to 0.6 in the five where those were compared, while another choice of orbitals often changes a share by 10 to 60% of itself."}, "notes": ["Our DFT code projects the states on free atoms' orbitals, made orthogonal by Löwdin's method, and our own script averages over energy, so counts and shares are approximate.", "A shell's centre is the mean energy of the middle 80% of its filled states, over all its element's atoms, and its marks are the means around their 10% and 90% points. Its count includes its share of the bonds, so a formally empty shell has one too.", "What a shell has below the lowest energy that is counted, as in the 2s bands of N, O and F, is left out, so its count can be short.", "Energies are from the valence-band top, and states are counted down to −12 eV. A shell may have gaps between its marks, so its centre is a mean and needn't be a level. Weight in a distant band can pull a mark far out, and the centre too.", "The U lowers the filled states of the shell that it acts on and raises the empty ones, so these figures depend on its size.", "The shares of the highest filled and the lowest empty state are means over any states that are degenerate with them. Those within 0.3 eV can differ, since a flatter band nearby can outweigh that state.", "The rest of the states lies in shells that aren't named, such as most elements' outer s, or in no orbital, as between the atoms. At the lowest empty state it is so large that the named shells are a poor description. Most metals' empty p shells aren't projected on, so their neighbours' counts and shares take in part of that weight.", "The remaining notes are on the crystal's structure and ground state.", "In our tests on oxides, the gap in r²SCAN with a U missed measured ones by 0.5 eV on average, and was about as often too wide as too narrow.", "r²SCAN+U can choose the wrong magnetic order, or give one to a crystal that really has none."], "caution": "The crystal's structure or ground state is in some doubt; see the notes after the results.", "values": {"filled_shells": {"Mn 3d": {"electrons_per_atom": 5.2, "centre_eV": -2.57, "lower_mark_eV": -5.2, "upper_mark_eV": -0.8}, "Fe 3d": {"electrons_per_atom": 6.2, "centre_eV": -3.22, "lower_mark_eV": -5.9, "upper_mark_eV": -0.3}, "P 3p": {"electrons_per_atom": 1.0, "centre_eV": -6.59, "lower_mark_eV": -7.6, "upper_mark_eV": -3.7}, "O 2p": {"electrons_per_atom": 5.1, "centre_eV": -4.38, "lower_mark_eV": -7.7, "upper_mark_eV": -1.8}}, "shares_within_0.3_eV_of_the_valence_band_top_percent": {"Fe 3d": 74, "O 2p": 13, "Mn 3d": 10, "the rest": 3}, "shares_within_0.3_eV_of_the_conduction_band_bottom_percent": {"Fe 3d": 64, "O 2p": 3, "Mn 3d": 1, "P 3p": 1, "the rest": 31}, "shares_of_the_highest_filled_state_percent": {"Fe 3d": 80, "O 2p": 12, "Mn 3d": 5, "the rest": 2}, "shares_of_the_lowest_empty_state_percent": {"Fe 3d": 20, "Mn 3d": 2, "O 2p": 2, "the rest": 76}, "other_spins_edge_below_the_valence_band_top_eV": 0.03, "other_spins_edge_above_the_conduction_band_bottom_eV": 0.11, "top_and_bottom_have_opposite_spins": false}, "structure": {"cell": {"a": 6.271, "b": 11.28, "c": 8.862, "beta": 99.65}, "sites": [["Mn", "2a", 0.0794, 0, 0.2219], ["Mn", "2a", 0.3964, 0.5359, 0.5631], ["Mn", "2a", 0.4144, 0.8394, 0.7708], ["Fe", "2a", 0.123, 0.3056, 0.4257], ["Fe", "2a", 0.1307, 0.6157, 0.1351], ["Fe", "2a", 0.3711, 0.2248, 0.863], ["P", "2a", 0.0569, 0.3354, 0.103], ["P", "2a", 0.1389, 0.0572, 0.5908], ["P", "2a", 0.3623, 0.7822, 0.4065], ["P", "2a", 0.445, 0.5067, 0.8943], ["O", "2a", 0.0119, 0.4612, 0.0343], ["O", "2a", 0.0763, 0.2466, 0.9754], ["O", "2a", 0.0715, 0.4827, 0.4324], ["O", "2a", 0.1259, 0.1404, 0.7277], ["O", "2a", 0.1155, 0.7961, 0.8031], ["O", "2a", 0.1419, 0.13, 0.4428], ["O", "2a", 0.1597, 0.8567, 0.3629], ["O", "2a", 0.2381, 0.508, 0.7733], ["O", "2a", 0.2647, 0.3373, 0.2246], ["O", "2a", 0.3465, 0.9842, 0.6229], ["O", "2a", 0.3556, 0.7171, 0.5593], ["O", "2a", 0.3808, 0.0484, 0.1971], ["O", "2a", 0.3757, 0.6903, 0.2781], ["O", "2a", 0.4231, 0.3526, 0.5761], ["O", "2a", 0.4262, 0.5935, 0.0249], ["O", "2a", 0.4901, 0.3799, 0.9608]], "relaxed_in": "r²SCAN+U (U = 1.7 eV on Mn and 2.5 eV on Fe)", "starting_structure": "a calculated one from the Materials Project"}, "ground_state": {"method": "r²SCAN+U", "program": "our DFT code", "energy_above_hull_meV_per_atom": 11, "magnetic_order": "ferrimagnetic", "kind_of_order_is_decided_in_this_method": false}, "notes_on_the_results": {"notes": ["The remaining notes are on the crystal's structure and ground state.", "The magnetic order is undecided, since the lowest states are too close to rank with confidence.", "The electrons with a U may settle in several states, and this is the lowest that a search found in this cell."]}, "run_times": {"this_property": ["Our DFT code, r²SCAN+U single point with density of states (52 atoms, 36 k-points, 315-point k-mesh for the density of states, spin-polarised): 28 min on 16 vCPUs (Intel Xeon)."]}}